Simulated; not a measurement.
{"title": "Al dissolved in TiSi₂", "series": ["Al in silicides, on a metal's site", "Al in silicides, on a non-metal's site", "Guests in TiSi₂, on the Si site", "Guests in TiSi₂, on the Ti site"], "method": "Plane-wave PAW DFT in our DFT code, in a neutral periodic cell of the ideal crystal, of fixed size, at 0 K, with no zero-point energy or spin–orbit coupling. The learned potential PET-OMat-S 1.0 proposed starting structures, and gives none of the values. r²SCAN relaxed them with quicker settings: a 2×2×2 k-mesh, a smearing of 0.2 eV, coarser grids, larger cores for a host's late metals, and plane waves that fade out around 390 eV. r²SCAN's energies are single points at those structures, on a 6×6×5 mesh (interpolated from a coarser one) with that cutoff at 390 eV and a search for lower electronic and magnetic states, and are extrapolated from a smearing of 0.1 eV to none. PBEsol, RPBE and optB86b-vdW gave single points on the coarse mesh, with spin only where r²SCAN has moments and with those structures stretched to each one's own lattice, and take r²SCAN's correction for the mesh.", "definitions": "A solution energy is that of putting one guest atom in the crystal, and is positive where that costs energy. The guest comes from face-centred cubic Al. A removed host atom goes to a reservoir at either of two limits. Each is where the host meets that pure element (hexagonal close-packed Ti; diamond-cubic Si) or, if that comes first, where the other element's vacancies cost nothing. Each method has its own limits, which are named as in r²SCAN. These are outer bounds, which ignore antisites, the host's other compounds and any that the guest would form. A relaxation volume is by how much the defect would swell the crystal at a fixed shape (which the bulk modulus also assumes), from the cell's pressure. The strain energy is roughly what that swelling would take off the solution energy, and hasn't been taken off. A route's highest saddle includes the making of any vacancy, and so is its activation energy in equilibrium, along its easiest direction. Routes and sites that aren't listed aren't compared, and may be lower.", "known_errors": "These solution energies haven't been checked against measurements. In compounds, activation energies were on average 51% off the measured ones, and 9 of 10 were too high. That misses our mark for the values. In tests, a final mesh 1.6 times as dense moved 9 solution energies by 0.03 eV on average (0.9% of their size, and 0.06 eV at most). Cells of twice the size moved 15 solution energies by 0.05 eV on average (1.4% of their size, and 0.19 eV at most). VASP in our DFT code's place moved 9 solution energies by 0.01 eV on average (0.3% of their size, and 0.03 eV at most).", "host": {"name": "TiSi₂", "structure": "the C54 phase", "space_group": "Fddd (70)", "r²SCAN lattice constants, Å": [4.779, 8.227, 8.523], "r²SCAN bulk modulus, GPa": 151, "supercell": "96 sites, at least 11.85 Å from their images", "formation energy, eV per atom": {"r²SCAN": -0.53, "PBEsol": -0.67, "RPBE": -0.52, "optB86b-vdW": -0.55}, "r²SCAN mean Bader charges, e": {"Ti": 1.25, "Si": -0.62}, "r²SCAN chemical potentials, in eV from the pure elements'": {"Ti-rich": {"Ti": 0.0, "Si": -0.79}, "Si-rich": {"Ti": -1.59, "Si": 0.0}}}, "sites": {"on the Ti site": {"solution energy, eV": {"against pure Ti": {"r²SCAN": 3.17, "PBEsol": 3.05, "RPBE": 2.93, "optB86b-vdW": 3.01}, "Ti-rich": {"r²SCAN": 3.17, "PBEsol": 3.05, "RPBE": 2.93, "optB86b-vdW": 3.01}, "Si-rich": {"r²SCAN": 1.59, "PBEsol": 1.04, "RPBE": 1.38, "optB86b-vdW": 1.36}}, "agreement": "r²SCAN, PBEsol, RPBE and optB86b-vdW put its value against pure Ti from 2.93 to 3.17 eV, a spread of 8% of r²SCAN's value.", "in r²SCAN": {"guest's nearest atoms' distances, Å": {"Si": [2.6, 2.6, 2.6, 2.6, 2.83, 2.83, 2.83, 2.84, 2.88, 2.88], "Ti": [3.18, 3.18, 3.18, 3.18]}, "guest's Bader charge, e": 1.8, "guest's Bader volume, Å³": 7.0, "guest's moment, μB": 0.0, "relaxation volume, Å³": 1.5, "those distances in the perfect crystal, Å": {"Si": [2.55, 2.55, 2.55, 2.55, 2.74, 2.74, 2.74, 2.74, 2.78, 2.78], "Ti": [3.19, 3.19, 3.19, 3.19]}, "guest's distance from the site, Å": 0.0, "largest move of a host atom, Å": 0.11, "strain energy of the fixed cell, eV": 0.0, "atoms around the guest (x y z from it, Å)": "Si -1.21 -0.76 -2.17; Si -1.21 0.76 2.18; Si 1.21 0.77 -2.17; Si 1.21 -0.76 2.17; Si -2.46 1.39 -0.03; Si -2.46 -1.39 0.03; Si 2.47 -1.39 -0.03; Si 2.47 1.39 0.03; Si 0.00 -2.88 0.00; Si 0.00 2.88 0.00; Ti -1.18 2.05 -2.12; Ti 1.18 -2.05 -2.12; Ti -1.18 -2.05 2.13; Ti 1.18 2.05 2.13"}}, "on the Si site": {"solution energy, eV": {"against pure Si": {"r²SCAN": 0.35, "PBEsol": 0.62, "RPBE": 0.37, "optB86b-vdW": 0.4}, "Ti-rich": {"r²SCAN": -0.44, "PBEsol": -0.38, "RPBE": -0.41, "optB86b-vdW": -0.42}, "Si-rich": {"r²SCAN": 0.35, "PBEsol": 0.62, "RPBE": 0.37, "optB86b-vdW": 0.4}}, "agreement": "r²SCAN, PBEsol, RPBE and optB86b-vdW put its value against pure Si from 0.35 to 0.62 eV, a spread of 77% of r²SCAN's value.", "in r²SCAN": {"guest's nearest atoms' distances, Å": {"Si": [2.55, 2.55, 2.72, 2.73, 2.73, 3.15, 3.15, 3.16, 3.16], "Ti": [2.61, 2.61, 2.79, 2.79, 2.81]}, "guest's Bader charge, e": 0.99, "guest's Bader volume, Å³": 9.9, "guest's moment, μB": 0.0, "relaxation volume, Å³": 3.8, "those distances in the perfect crystal, Å": {"Si": [2.52, 2.52, 2.67, 2.79, 2.79, 3.19, 3.19, 3.19, 3.19], "Ti": [2.55, 2.55, 2.74, 2.74, 2.78]}, "guest's distance from the site, Å": 0.03, "largest move of a host atom, Å": 0.07, "strain energy of the fixed cell, eV": 0.0, "atoms around the guest (x y z from it, Å)": "Si -1.20 0.66 2.15; Si 1.20 0.66 -2.15; Ti 1.22 -0.71 2.19; Ti -1.22 -0.71 -2.19; Si 0.00 2.72 0.00; Si 2.35 -1.38 0.01; Si -2.35 -1.38 -0.01; Ti 2.42 1.38 -0.01; Ti -2.42 1.38 0.01; Ti 0.00 -2.81 0.00; Si 1.18 -2.01 -2.11; Si -1.17 -2.01 2.12; Si -1.17 2.03 -2.11; Si 1.18 2.04 2.12"}}}, "compared": {"Ti-rich": {"lowest of these sites": {"r²SCAN": "Si site", "PBEsol": "Si site", "RPBE": "Si site", "optB86b-vdW": "Si site"}, "each route's highest saddle over the guest on its lowest site, eV": {"by Si vacancies": {"r²SCAN": 2.39, "PBEsol": 2.62, "RPBE": 2.22, "optB86b-vdW": 2.36}}}, "Si-rich": {"lowest of these sites": {"r²SCAN": "Si site", "PBEsol": "Si site", "RPBE": "Si site", "optB86b-vdW": "Si site"}, "each route's highest saddle over the guest on its lowest site, eV": {"by Si vacancies": {"r²SCAN": 3.18, "PBEsol": 3.63, "RPBE": 2.99, "optB86b-vdW": 3.18}}}}, "run_times": ["r²SCAN relaxation of the perfect supercell, in our DFT code (96 atoms): 31 s on 16 vCPUs (AMD EPYC).", "r²SCAN single points at the full cutoff, on the fine mesh with a search for lower electronic states, and on the coarse mesh, in our DFT code, 3 runs (96 atoms): 358 to 405 s each on 16 vCPUs (AMD EPYC).", "single points in PBEsol, RPBE, optB86b-vdW, in our DFT code, 3 runs (96 atoms): 50 to 121 s each on 8 vCPUs (AMD EPYC, Intel Xeon).", "relaxations of a reference crystal or molecule in each functional, in our DFT code, 8 runs (2 to 8 atoms): 5 to 85 s each on 8 vCPUs (AMD EPYC).", "a search for single sites' forms with the learned potential PET-OMat-S 1.0, which only proposes structures, 2 runs (96 atoms): 34 to 38 s each on 4 vCPUs (Intel Xeon).", "r²SCAN relaxations of one site, in our DFT code, 2 runs (96 atoms): 39 to 52 s each on 8 vCPUs (AMD EPYC).", "a search for forms and paths with the learned potential PET-OMat-S 1.0, which only proposes structures (97 atoms): 1,001 s on 8 vCPUs (AMD EPYC).", "a stretch of the search for the lowest path, which is many r²SCAN relaxations and elastic bands, in our DFT code (97 atoms): 695 s on 16 vCPUs (AMD EPYC)."]}